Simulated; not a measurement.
{"material": "amorphous Ti₀.₆Ca₀.₄O₁.₆ on monolayer WSe₂", "family": "amorphous insulators on monolayer channels", "design": {"channel": "WSe2", "host": "Ti", "guest": "Ca", "share": 0.4, "nitrogen": 0}, "what": "one periodic stack of amorphous Ti₀.₆Ca₀.₄O₁.₆ and monolayer WSe₂, with two interfaces", "formula": "Ca20Ti30W12H8O84Se24", "method": "A stack is periodic, with one perfect trigonal prismatic sheet of 12 formula units between the two faces of a film of the insulator. The film was melted and quenched alone by the learned potential PET-MAD, with every mass set to 25 u, and four hydrogens on each face, which extra anions balance (two H₂O in an oxide). Restraints kept it within 21 Å, the anions apart, and each hydrogen on an anion near its face. That potential, with D3's dispersion, laid the sheet on the film and set the stack's height. Then r²SCAN+rVV10 relaxed its atoms for up to about eight steps at Γ, and r²SCAN at one other k-point lined up the sheet and the film's middle by the potentials at their atoms. The insulator's edges are medians over 6 cells of the glass alone, which PET-MAD quenched and r²SCAN relaxed. They are from PBE0 with 1/ε∞ of exact exchange, in one snapshot of PET-MAD's zero-point and 300 K vibrations. The sheet is cut from the 2H crystal, as r²SCAN+rVV10 relaxes that. Its edges are the free sheet's in HSE06, each moved as spin–orbit coupling moves r²SCAN's. The code is our DFT code, but for the crystal, the spin–orbit shifts and the glass's ε∞, which are VASP's.", "check_against_measurements": {"summary": "This method failed its check, against 20 barriers for holes by photoemission on MoS₂ and WS₂ of one or more layers. A change of insulator was 1.31 eV off (root mean square), where 0.5 was allowed and predicting no change gives 1.28. The values were 1.0 eV off, and the worst, one each of TiO₂ and ZnO, 2.5 eV. Three changes of channel on silica were 0.95 eV off, against 0.57. Six conduction edges by internal photoemission were from 0.4 eV too low to 1.4 eV too high. These figures are from before hydrogen was tethered to the anions in the melt. The channel's gap, which the barrier for electrons subtracts, is unchecked, as are the density, the permittivity and the bonds.", "properties": {}}, "caveats": ["The barriers rest on the dipoles of the film's faces, which the potential and the assumed amount of hydrogen set, and the standard errors leave that out. The potential feels no long-range field, and nothing keeps a film unpolarised. So a stack's barriers are for the film's middle, between faces whose own can differ by 2 eV. An insulator that is grown on a sheet may meet it quite differently, and its screening of the sheet's gap isn't included.", "A stack has a gap if r²SCAN gives it over 0.3 eV at its one k-point. The others are averaged in, and the mean is unsound if they are the majority.", "By our own rule, a cell is partly crystallised if its cations' strongest Bragg peak is over half a perfect crystal's. Glassy ones have 0.15 to 0.4 of it, and some lie between.", "The hybrid's gaps of these glasses can miss those of real films by about 2 eV either way. Silica's is 9.9 eV against a measured 8.9 (Afanas'ev and Stesmans, 2000).", "The quick quench leaves defects in some films, such as molecules of water, or silicon with under four anions."], "this_stack": {"electron_barrier_ev": 0.834, "hole_barrier_ev": 2.892, "r2scan_gap_at_one_k_point_ev": 1.819}, "mean_of_all_stacks": {"electron_barrier_ev": 1.178, "hole_barrier_ev": 2.547, "percent_with_a_gap": 100.0}, "partly_crystallised": false, "strongest_bragg_peak_of_the_cations": 0.281, "closest_pair_across_without_hydrogen": {"atoms": "Se–O", "angstrom": 2.87}, "hydrogens_on_no_anion": 0, "quench_ps": 15.0, "structure_from_learned_potential": {"lattice_angstrom": [[11.424, 0.0, 0.0], [-5.712, 9.894, 0.0], [0.0, 0.0, 25.537]], "sites_fractional": [["W", 0.169, 0.6816, 0.0631], ["Se", 0.8372, 0.3479, 0.9982], ["Se", 0.8351, 0.3493, 0.1288], ["W", 0.3366, 0.0153, 0.0615], ["Se", 0.0029, 0.6804, 0.9973], ["Se", 0.0015, 0.6826, 0.1274], ["W", 0.1697, 0.182, 0.0624], ["Se", 0.8367, 0.8502, 0.9968], ["Se", 0.8379, 0.8501, 0.1263], ["W", 0.3359, 0.5158, 0.063], ["Se", 0.0038, 0.1843, 0.9978], ["Se", 0.0047, 0.182, 0.1284], ["W", 0.5032, 0.8495, 0.0627], ["Se", 0.1674, 0.5136, 0.999], ["Se", 0.1704, 0.5165, 0.129], ["W", 0.5019, 0.3472, 0.0613], ["Se", 0.1699, 0.016, 0.9965], ["Se", 0.1692, 0.0136, 0.1261], ["W", 0.6705, 0.6828, 0.0619], ["Se", 0.335, 0.3497, 0.9972], ["Se", 0.337, 0.3484, 0.1272], ["W", 0.8387, 0.0174, 0.0628], ["Se", 0.503, 0.6826, 0.9977], ["Se", 0.5047, 0.6838, 0.127], ["W", 0.6695, 0.1828, 0.0633], ["Se", 0.336, 0.8469, 0.9971], ["Se", 0.3365, 0.85, 0.1276], ["W", 0.8356, 0.5144, 0.0625], ["Se", 0.5041, 0.1811, 0.9965], ["Se", 0.5009, 0.1815, 0.1273], ["W", 0.0031, 0.8487, 0.0614], ["Se", 0.6699, 0.5152, 0.9968], ["Se", 0.6668, 0.5129, 0.1261], ["W", 0.0024, 0.3485, 0.0643], ["Se", 0.6718, 0.0169, 0.9993], ["Se", 0.6703, 0.0158, 0.1281], ["O", 0.2612, 0.984, 0.6837], ["O", 0.6829, 0.6311, 0.4963], ["O", 0.5349, 0.156, 0.8124], ["Ca", 0.7145, 0.0877, 0.8128], ["Ti", 0.0369, 0.2661, 0.5964], ["O", 0.1864, 0.3445, 0.2424], ["Ti", 0.8895, 0.2429, 0.6929], ["O", 0.4977, 0.6512, 0.8245], ["O", 0.1944, 0.7258, 0.6804], ["Ti", 0.446, 0.0789, 0.6374], ["O", 0.0755, 0.5408, 0.5052], ["Ca", 0.51, 0.8747, 0.5039], ["O", 0.4838, 0.5166, 0.7322], ["O", 0.5101, 0.2201, 0.2736], ["Ca", 0.7278, 0.2299, 0.2978], ["O", 0.0701, 0.5273, 0.7966], ["O", 0.2192, 0.8182, 0.533], ["Ti", 0.5787, 0.5961, 0.6729], ["O", 0.2375, 0.3863, 0.8096], ["O", 0.1731, 0.2419, 0.6293], ["O", 0.0402, 0.3059, 0.7352], ["O", 0.8542, 0.4517, 0.3309], ["Ca", 0.1361, 0.831, 0.3468], ["O", 0.3589, 0.0489, 0.3648], ["O", 0.0728, 0.3838, 0.3261], ["Ti", 0.8072, 0.1392, 0.4182], ["Ca", 0.2808, 0.5578, 0.2771], ["Ti", 0.588, 0.4438, 0.5041], ["Ca", 0.4366, 0.2967, 0.7791], ["O", 0.4406, 0.7157, 0.3384], ["O", 0.0161, 0.094, 0.5527], ["Ti", 0.8646, 0.044, 0.5144], ["O", 0.4489, 0.3812, 0.867], ["Ti", 0.4131, 0.0493, 0.2941], ["O", 0.0452, 0.3978, 0.6362], ["O", 0.2507, 0.2068, 0.7251], ["Ti", 0.372, 0.5329, 0.5713], ["O", 0.1654, 0.6535, 0.3234], ["O", 0.9212, 0.08, 0.443], ["Ti", 0.1801, 0.3523, 0.3771], ["O", 0.5395, 0.7515, 0.6761], ["O", 0.7274, 0.8, 0.4031], ["O", 0.7105, 0.9353, 0.5568], ["O", 0.1818, 0.52, 0.4078], ["O", 0.4535, 0.0572, 0.4781], ["O", 0.0133, 0.7391, 0.6198], ["O", 0.4209, 0.4995, 0.6351], ["Ti", 0.0407, 0.5149, 0.3588], ["Ca", 0.8914, 0.9392, 0.338], ["O", 0.9684, 0.7264, 0.4906], ["Ca", 0.4225, 0.99, 0.7527], ["O", 0.7213, 0.7278, 0.6141], ["Ti", 0.1954, 0.1097, 0.6684], ["Ti", 0.3746, 0.7494, 0.6666], ["O", 0.2669, 0.8079, 0.7994], ["O", 0.7132, 0.0764, 0.4789], ["Ca", 0.4065, 0.782, 0.8592], ["Ti", 0.8404, 0.7684, 0.4402], ["O", 0.5281, 0.3873, 0.4414], ["Ca", 0.0243, 0.8823, 0.5555], ["O", 0.8915, 0.238, 0.2495], ["Ca", 0.39, 0.3418, 0.269], ["O", 0.5055, 0.6894, 0.5437], ["O", 0.4775, 0.0153, 0.5731], ["O", 0.3257, 0.6477, 0.7321], ["Ti", 0.5932, 0.895, 0.3338], ["O", 0.7795, 0.0929, 0.7263], ["O", 0.2373, 0.1341, 0.2343], ["Ca", 0.6991, 0.1999, 0.5516], ["O", 0.4276, 0.6799, 0.4476], ["Ti", 0.6327, 0.6637, 0.2626], ["O", 0.5462, 0.879, 0.7783], ["O", 0.2498, 0.7966, 0.4257], ["Ti", 0.3248, 0.9986, 0.5321], ["O", 0.2097, 0.0442, 0.5001], ["O", 0.3133, 0.6518, 0.6067], ["O", 0.5432, 0.9927, 0.2936], ["Ti", 0.0742, 0.3845, 0.4832], ["O", 0.9233, 0.2445, 0.8383], ["O", 0.3086, 0.5661, 0.8977], ["Ti", 0.4919, 0.0639, 0.41], ["O", 0.3413, 0.4296, 0.3477], ["O", 0.9964, 0.8796, 0.4031], ["Ti", 0.6555, 0.3398, 0.6861], ["O", 0.9753, 0.0463, 0.2573], ["O", 0.4917, 0.1913, 0.7061], ["Ti", 0.0885, 0.8212, 0.679], ["O", 0.0011, 0.6041, 0.4099], ["O", 0.9186, 0.7426, 0.3098], ["O", 0.0219, 0.7243, 0.7409], ["Ti", 0.3384, 0.7055, 0.3997], ["O", 0.77, 0.5954, 0.4027], ["Ca", 0.7766, 0.9265, 0.6689], ["O", 0.9383, 0.2602, 0.5291], ["O", 0.6117, 0.243, 0.6232], ["Ca", 0.1294, 0.0896, 0.4277], ["Ti", 0.3702, 0.4937, 0.8554], ["O", 0.6823, 0.8313, 0.2905], ["Ca", 0.7987, 0.6224, 0.7529], ["O", 0.6614, 0.1984, 0.3932], ["Ti", 0.1649, 0.6767, 0.7568], ["O", 0.1742, 0.3085, 0.4503], ["O", 0.8525, 0.8709, 0.5053], ["O", 0.8161, 0.3524, 0.6982], ["Ca", 0.0965, 0.6017, 0.5969], ["O", 0.0926, 0.1778, 0.3493], ["O", 0.5108, 0.9153, 0.3998], ["O", 0.7665, 0.0527, 0.353], ["O", 0.0268, 0.9583, 0.6714], ["O", 0.6664, 0.4035, 0.7671], ["Ca", 0.2574, 0.4089, 0.7031], ["O", 0.441, 0.4233, 0.5432], ["Ti", 0.6894, 0.7578, 0.5493], ["Ca", 0.539, 0.574, 0.3998], ["O", 0.7679, 0.6819, 0.2187], ["Ti", 0.0322, 0.2371, 0.2749], ["O", 0.7052, 0.7499, 0.7352], ["O", 0.256, 0.9339, 0.2685], ["O", 0.4588, 0.937, 0.6695], ["O", 0.5727, 0.9833, 0.8818], ["O", 0.9323, 0.3242, 0.4267], ["O", 0.6838, 0.5118, 0.6744], ["Ti", 0.0991, 0.6965, 0.4712], ["O", 0.8752, 0.1452, 0.6301], ["Ca", 0.7805, 0.4109, 0.4333], ["O", 0.7005, 0.3769, 0.5155], ["Ca", 0.2492, 0.2302, 0.5428], ["O", 0.4688, 0.567, 0.2385], ["Ti", 0.0609, 0.3616, 0.8035], ["O", 0.3087, 0.096, 0.5969], ["O", 0.6288, 0.5421, 0.3121], ["Ti", 0.8022, 0.5833, 0.3342], ["Ti", 0.5343, 0.7256, 0.7569], ["O", 0.194, 0.4083, 0.5465], ["H", 0.1411, 0.1059, 0.2353], ["H", 0.9048, 0.0131, 0.2313], ["H", 0.8544, 0.7238, 0.237], ["H", 0.2366, 0.0478, 0.2422], ["H", 0.6005, 0.015, 0.917], ["H", 0.5021, 0.3809, 0.8961], ["H", 0.5214, 0.1231, 0.8481], ["H", 0.6683, 0.3354, 0.7894]]}, "structure_after_r2scan": {"lattice_angstrom": [[11.424, 0.0, 0.0], [-5.712, 9.894, 0.0], [0.0, 0.0, 25.537]], "sites_fractional": [["W", 0.1685, 0.6844, 0.0618], ["Se", 0.8366, 0.3508, 0.9964], ["Se", 0.8349, 0.3523, 0.128], ["W", 0.3358, 0.0174, 0.0605], ["Se", 0.0024, 0.6831, 0.9956], ["Se", 0.0011, 0.6848, 0.1267], ["W", 0.1689, 0.1847, 0.0612], ["Se", 0.8355, 0.8524, 0.9953], ["Se", 0.8371, 0.8525, 0.1259], ["W", 0.3361, 0.5189, 0.0618], ["Se", 0.003, 0.1867, 0.9962], ["Se", 0.004, 0.1844, 0.1277], ["W", 0.5024, 0.8514, 0.0616], ["Se", 0.1669, 0.5164, 0.9974], ["Se", 0.1699, 0.5191, 0.128], ["W", 0.5007, 0.3497, 0.0601], ["Se", 0.1691, 0.0183, 0.9952], ["Se", 0.168, 0.0157, 0.1252], ["W", 0.6694, 0.6854, 0.061], ["Se", 0.334, 0.3525, 0.9957], ["Se", 0.3363, 0.3509, 0.1265], ["W", 0.8384, 0.0197, 0.0616], ["Se", 0.5025, 0.6852, 0.996], ["Se", 0.5042, 0.6866, 0.1266], ["W", 0.6692, 0.1865, 0.0621], ["Se", 0.3352, 0.8492, 0.9956], ["Se", 0.3359, 0.8521, 0.1268], ["W", 0.8354, 0.5173, 0.0613], ["Se", 0.5032, 0.1839, 0.9952], ["Se", 0.5002, 0.1843, 0.1266], ["W", 0.0018, 0.8504, 0.0602], ["Se", 0.6692, 0.5181, 0.9954], ["Se", 0.6659, 0.515, 0.1253], ["W", 0.0017, 0.3509, 0.063], ["Se", 0.6714, 0.0201, 0.9982], ["Se", 0.6699, 0.0187, 0.1272], ["O", 0.2627, 0.9858, 0.6843], ["O", 0.6842, 0.632, 0.4959], ["O", 0.5421, 0.1604, 0.8117], ["Ca", 0.7207, 0.0889, 0.8123], ["Ti", 0.0371, 0.2674, 0.5957], ["O", 0.1852, 0.3425, 0.2441], ["Ti", 0.8928, 0.2447, 0.6927], ["O", 0.4977, 0.6516, 0.8234], ["O", 0.1968, 0.7287, 0.6813], ["Ti", 0.4489, 0.083, 0.6383], ["O", 0.077, 0.5419, 0.5074], ["Ca", 0.5096, 0.8737, 0.5028], ["O", 0.4835, 0.5155, 0.7314], ["O", 0.5064, 0.2163, 0.2753], ["Ca", 0.7229, 0.2257, 0.2977], ["O", 0.0746, 0.5288, 0.7963], ["O", 0.2192, 0.8173, 0.5348], ["Ti", 0.5843, 0.5985, 0.674], ["O", 0.2427, 0.3868, 0.8088], ["O", 0.1746, 0.2441, 0.6287], ["O", 0.0454, 0.3097, 0.7344], ["O", 0.8511, 0.4474, 0.3326], ["Ca", 0.133, 0.8249, 0.3474], ["O", 0.3537, 0.0423, 0.3658], ["O", 0.0723, 0.3795, 0.3282], ["Ti", 0.8057, 0.1388, 0.4182], ["Ca", 0.2767, 0.5543, 0.2782], ["Ti", 0.5882, 0.4448, 0.5035], ["Ca", 0.4352, 0.3021, 0.7786], ["O", 0.4377, 0.7115, 0.3404], ["O", 0.0158, 0.0948, 0.5531], ["Ti", 0.8645, 0.0454, 0.5139], ["O", 0.4553, 0.3861, 0.8663], ["Ti", 0.4082, 0.0446, 0.2951], ["O", 0.0468, 0.3993, 0.6362], ["O", 0.2524, 0.2104, 0.724], ["Ti", 0.3753, 0.535, 0.5713], ["O", 0.1644, 0.6465, 0.3282], ["O", 0.9194, 0.0785, 0.4426], ["Ti", 0.1792, 0.3459, 0.3778], ["O", 0.5407, 0.7516, 0.6755], ["O", 0.725, 0.7988, 0.4029], ["O", 0.7115, 0.9359, 0.5574], ["O", 0.1774, 0.5113, 0.4116], ["O", 0.4516, 0.0526, 0.4786], ["O", 0.0167, 0.7419, 0.6204], ["O", 0.429, 0.5009, 0.6338], ["Ti", 0.0344, 0.5061, 0.362], ["Ca", 0.8904, 0.9368, 0.3375], ["O", 0.9687, 0.7292, 0.4915], ["Ca", 0.424, 0.9927, 0.7535], ["O", 0.7278, 0.7316, 0.6135], ["Ti", 0.1981, 0.112, 0.6677], ["Ti", 0.377, 0.7524, 0.6672], ["O", 0.2691, 0.8103, 0.7992], ["O", 0.7138, 0.0769, 0.4798], ["Ca", 0.4092, 0.7832, 0.8586], ["Ti", 0.8384, 0.7664, 0.44], ["O", 0.5343, 0.3896, 0.4398], ["Ca", 0.0214, 0.8822, 0.557], ["O", 0.8912, 0.2391, 0.2513], ["Ca", 0.3884, 0.3393, 0.2691], ["O", 0.5069, 0.6918, 0.544], ["O", 0.4784, 0.0173, 0.5738], ["O", 0.3295, 0.6511, 0.7323], ["Ti", 0.5909, 0.8909, 0.3355], ["O", 0.7866, 0.093, 0.7262], ["O", 0.2349, 0.1304, 0.2355], ["Ca", 0.7013, 0.2004, 0.5528], ["O", 0.4241, 0.6721, 0.4484], ["Ti", 0.6293, 0.6615, 0.2623], ["O", 0.548, 0.8808, 0.7773], ["O", 0.2482, 0.7926, 0.4272], ["Ti", 0.3248, 0.9975, 0.5334], ["O", 0.2088, 0.0421, 0.5014], ["O", 0.3134, 0.6483, 0.6086], ["O", 0.5385, 0.9882, 0.296], ["Ti", 0.0798, 0.3885, 0.4833], ["O", 0.9299, 0.2453, 0.8376], ["O", 0.3087, 0.5677, 0.8965], ["Ti", 0.4879, 0.0573, 0.4103], ["O", 0.34, 0.4266, 0.3482], ["O", 0.9943, 0.877, 0.4026], ["Ti", 0.6587, 0.342, 0.6878], ["O", 0.9738, 0.0444, 0.2576], ["O", 0.4923, 0.1939, 0.7065], ["Ti", 0.0893, 0.8243, 0.6796], ["O", 0.9978, 0.5971, 0.4129], ["O", 0.9176, 0.7392, 0.3093], ["O", 0.0223, 0.7262, 0.7415], ["Ti", 0.3332, 0.698, 0.401], ["O", 0.7723, 0.5966, 0.4015], ["Ca", 0.7778, 0.9286, 0.6678], ["O", 0.94, 0.2616, 0.5286], ["O", 0.6169, 0.2439, 0.6248], ["Ca", 0.1278, 0.0845, 0.4285], ["Ti", 0.3726, 0.495, 0.8557], ["O", 0.6794, 0.8282, 0.2917], ["Ca", 0.8007, 0.6232, 0.7562], ["O", 0.656, 0.1929, 0.3934], ["Ti", 0.1661, 0.679, 0.7569], ["O", 0.173, 0.3026, 0.451], ["O", 0.8523, 0.8724, 0.5048], ["O", 0.8183, 0.3524, 0.7009], ["Ca", 0.0993, 0.6054, 0.5981], ["O", 0.0927, 0.1725, 0.3498], ["O", 0.5106, 0.9104, 0.4022], ["O", 0.7646, 0.0507, 0.3531], ["O", 0.0287, 0.9603, 0.6705], ["O", 0.6659, 0.4037, 0.7676], ["Ca", 0.2593, 0.4113, 0.7003], ["O", 0.4399, 0.4232, 0.5414], ["Ti", 0.6916, 0.7602, 0.5493], ["Ca", 0.538, 0.5734, 0.3984], ["O", 0.7633, 0.6777, 0.2181], ["Ti", 0.0305, 0.235, 0.2761], ["O", 0.7051, 0.7468, 0.7336], ["O", 0.2518, 0.9272, 0.2696], ["O", 0.4617, 0.9405, 0.6705], ["O", 0.5759, 0.9843, 0.8799], ["O", 0.9294, 0.3234, 0.4259], ["O", 0.6902, 0.515, 0.6754], ["Ti", 0.0971, 0.6953, 0.4728], ["O", 0.8746, 0.1473, 0.6296], ["Ca", 0.7718, 0.4058, 0.4321], ["O", 0.6971, 0.3744, 0.5157], ["Ca", 0.2486, 0.2298, 0.5427], ["O", 0.4647, 0.5652, 0.2394], ["Ti", 0.0668, 0.3637, 0.803], ["O", 0.3115, 0.1001, 0.5978], ["O", 0.6256, 0.541, 0.3123], ["Ti", 0.7993, 0.5803, 0.3329], ["Ti", 0.5345, 0.7266, 0.7562], ["O", 0.1953, 0.4093, 0.5457], ["H", 0.1387, 0.1031, 0.2359], ["H", 0.9061, 0.0116, 0.2305], ["H", 0.8521, 0.7245, 0.2346], ["H", 0.2329, 0.0434, 0.2415], ["H", 0.6068, 0.015, 0.9149], ["H", 0.4967, 0.3706, 0.8963], ["H", 0.5299, 0.128, 0.8474], ["H", 0.6618, 0.3331, 0.7904]]}, "definitions": "The barrier for holes is the channel's valence edge less the insulator's, and that for electrons is the insulator's conduction edge less the channel's. By our own rule, the glass's valence edge passes over one filled level for every 20 anions, which in oxides usually puts it 0.2 to 0.7 eV under the highest, and with nitrogen can put it further. Its conduction edge passes over up to as many empty levels that are spread over fewer than ten atoms.", "run_times": ["r²SCAN and HSE06 on the channel in our DFT code, 2 runs (3 to 12 atoms): 24 to 45 s each on 16 vCPUs (AMD EPYC, Intel Xeon).", "melt, quench and vibrations of the glass with PET-MAD, 6 runs (104 atoms): 1,650 to 1,858 s each on 4 vCPUs (AMD EPYC).", "r²SCAN relaxation of the glass in our DFT code, 6 runs (104 atoms): 216 to 1,390 s each on 16 vCPUs (AMD EPYC, Intel Xeon).", "levels of the glass in our DFT code, once with HSE06 and twice with dielectric-dependent PBE0, 6 runs (104 atoms): 281 to 527 s each on 16 vCPUs (AMD EPYC, Intel Xeon).", "melt and quench of the film with PET-MAD, 16 runs (142 atoms): 1,912 to 2,545 s each on 4 vCPUs (AMD EPYC).", "relaxation of the sheet on the film with PET-MAD and D3, 16 runs (178 atoms): 501 to 804 s each on 4 vCPUs (AMD EPYC).", "r²SCAN+rVV10 relaxation of the stack in our DFT code, 16 runs (178 atoms): 92 to 715 s each on 16 vCPUs (AMD EPYC, Intel Xeon)."]}